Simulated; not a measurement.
{"material": "amorphous SiO₂/largely crystalline HfO₂ with an oxide layer of 50% Sr and 50% Zr, at 10.9×10¹⁴ cations/cm²", "family": "thinner and thicker dipole layers between amorphous silica and largely crystalline hafnia", "design": {"dopant": "Zr", "codopant": "Sr", "share": 50, "cations": 12}, "added_cations_1e14_per_cm2": {"Sr": 5.44, "Zr": 5.44}, "method": "Learned potentials made this structure. NEP89 quenched the two films, and PET-MAD relaxed them, and then, with every mass set to 25 u, melted the middle of the stack at 5000 K, held it at 3200 K for 4.5 ps, cooled it to 1400 K in 9 ps and then to 100 K, and relaxed it. r²SCAN at 500 eV (PAW, Γ point, dipole correction) then relaxed it for up to 12 steps, towards 0.12 eV/Å. Atoms tagged 0 stayed where the potentials put them, and those tagged 2 moved as one body. The undoped stacks' and crystalline oxides' values were calculated beforehand in the DFT code, with the same PAW files. A threshold shift is the vacuum step of a blank, which is the same stack with a layer of HfO₂, less this stack's. The blank's layer has as many cations as this one. What HSE06 adds to the blank is taken from a blank with eight. No cell was tested for whether bonds still join the silica to the hafnia.", "check_against_measurements": "At this dose the method failed its check. With La, Al and Y, mean shifts from the blank were 0.37 V off, where predicting no shift gives 0.29, though the three came out in the measured order. From the stack with no layer, which wasn't the check's zero, they were 0.20 V off. The measured values were interpolated or scaled from other doses, and the other elements and quantities are unchecked at this one. Measured with Sr alone, in other stacks: the most negative of five caps of unknown dose (Kirsch et al., Applied Physics Letters, 2008), whose shifts were 0.25 to 0.6 V in size (Sivasubramani et al., VLSI Symposium 2007). No measured shift was compared for Zr.", "limits": "There is no silicon channel, gate metal or fixed charge, and the layer was put at the interface by hand. The potentials have no explicit long-range electrostatics. PET-MAD's energies favour large dipoles more than r²SCAN's do, so it probably exaggerates differences between layers. The slab's free faces can set its gap. The melt's height is fixed by an assumed volume for each oxide, which the added thickness mostly repeats.", "note": "This is one small glass. Its step scatters from glass to glass by 0.6 to 1.2 V, depending on the layer, so only the mean of many is a prediction. A state's shares are as the DFT code divides it among the atoms, and another division would give other shares.", "zero_of_the_shifts": "The blank only adds HfO₂ to HfO₂, which should shift nothing, yet its vacuum step lies 0.41 ± 0.05 V from that of the stack with no layer, for an unknown cause. So the zero of these shifts is unsure by about that much, and those from the blank were mostly more negative than the measured ones.", "threshold_shift_of_all_cells_V": {"mean": -0.906, "standard_error": 0.074, "cells": 127, "mean_from_the_stack_with_no_layer": -0.501}, "r2SCAN": {"vacuum_step_hafnia_less_silica_eV": -1.661, "slab_gap_eV": 4.185, "highest_filled_state_shares": {"Si": 0.01, "O": 0.95, "Hf": 0.02, "Sr": 0.01, "Zr": 0.02}, "lowest_empty_state_shares": {"Si": 0.01, "O": 0.53, "Hf": 0.1, "Sr": 0.29, "Zr": 0.07}, "threshold_shift_V": 0.158, "largest_force_left_eV_per_angstrom": 0.131, "dopants": {"Sr": {"effective_coordination_number": 5.45, "oxygen_bond_angstrom": 2.511, "share_of_its_oxygens_on_Si": 0.26, "share_of_its_oxygens_on_Hf": 0.56}, "Zr": {"effective_coordination_number": 4.59, "oxygen_bond_angstrom": 2.03, "share_of_its_oxygens_on_Si": 0.13, "share_of_its_oxygens_on_Hf": 0.61}}, "Si_O_Si_bridges": 45, "oxygens_on_one_Si": 6, "O_O_bonds": 0}, "structure_from_the_learned_potentials": {"cell_angstrom": [10.5, 10.5, 30.0], "elements": "Si O O Si O O Si O O O O O O O O O O O Si Si O Si O O O O Si Si O O Si O O Si Si O Si O Si Si O O O O Si Si O O O O O O O Si Si O O O Si Si Si O O Si O O O Si O O O Si O O O O Hf O O O O Hf O O O O Hf O O O O O O Hf O Hf O O Hf O O O O Hf Hf Hf Hf Hf O Hf Hf Hf Hf O Hf Hf Hf O Hf O O O O Hf O Hf O O O O O O O O O O Hf O O Hf O Hf O O O Sr Zr O O O O O O Zr Sr Sr O O O O Zr O Sr O O O Zr O O Zr Sr O Zr Sr", "tags": "001001101000110110010000100110111011001001111000011011011100100101110101111211211112112222121222212212221121211121221122111221112212122211222112111111111111111111111111111111", "positions_angstrom": [[9.808, 4.388, 5.844], [6.827, 3.411, 7.638], [8.454, 8.976, 12.026], [0.954, 9.727, 6.291], [6.502, 7.398, 5.295], [4.969, 6.681, 9.571], [2.941, 4.434, 8.963], [2.878, 5.903, 8.2], [8.452, 7.855, 9.586], [0.759, 0.532, 5.306], [5.803, 4.938, 5.847], [9.678, 7.114, 7.299], [4.744, 5.801, 11.993], [3.978, 9.719, 11.342], [9.866, 4.404, 7.459], [3.209, 8.448, 9.064], [0.021, 1.465, 11.548], [4.779, 7.23, 7.132], [6.358, 0.833, 6.279], [9.358, 1.688, 10.458], [8.28, 4.0, 5.45], [10.03, 7.358, 5.736], [0.396, 3.266, 5.351], [7.738, 0.859, 7.178], [6.256, 4.551, 10.114], [0.888, 8.255, 5.61], [6.811, 3.658, 6.041], [7.549, 8.498, 10.791], [1.532, 9.996, 10.524], [4.859, 0.7, 6.995], [10.492, 4.183, 8.967], [4.067, 6.663, 15.795], [6.009, 1.939, 9.691], [3.263, 0.778, 7.43], [5.842, 3.401, 8.971], [3.138, 4.348, 10.581], [3.914, 7.117, 8.476], [10.159, 9.804, 7.313], [6.516, 0.945, 10.901], [6.037, 6.415, 6.49], [4.265, 3.652, 8.457], [1.936, 5.791, 12.283], [7.985, 1.664, 11.342], [1.525, 3.716, 8.678], [3.344, 4.985, 12.04], [0.844, 1.93, 6.156], [7.196, 6.24, 7.649], [6.655, 10.052, 5.298], [10.175, 5.834, 5.169], [2.297, 0.986, 12.7], [0.128, 5.328, 10.171], [2.39, 1.992, 6.719], [6.741, 9.874, 10.391], [3.082, 9.79, 10.009], [7.415, 8.677, 5.692], [3.674, 7.58, 18.828], [9.545, 3.082, 9.699], [3.322, 0.619, 9.049], [9.21, 0.554, 7.825], [8.287, 7.394, 8.067], [1.124, 0.275, 11.885], [6.299, 2.237, 5.435], [8.869, 8.301, 5.048], [9.745, 8.45, 12.871], [10.222, 1.77, 7.356], [6.777, 7.137, 11.28], [5.707, 1.043, 12.264], [5.761, 5.995, 10.751], [7.6, 8.695, 7.335], [9.172, 0.474, 9.422], [2.43, 9.941, 6.959], [0.303, 5.606, 11.814], [4.811, 2.655, 19.089], [9.413, 8.349, 14.418], [6.204, 5.431, 21.335], [6.236, 8.95, 24.94], [6.178, 4.092, 19.721], [2.622, 8.001, 21.038], [2.738, 8.953, 24.942], [10.057, 2.638, 20.436], [9.737, 7.901, 21.087], [9.799, 9.383, 19.608], [1.008, 0.152, 19.294], [4.482, 6.547, 22.938], [4.575, 5.358, 19.354], [4.469, 1.708, 14.615], [4.481, 2.55, 24.514], [9.734, 6.511, 24.899], [0.984, 9.272, 23.129], [2.734, 3.698, 24.952], [0.537, 5.515, 18.854], [6.232, 1.257, 24.885], [2.617, 9.362, 14.228], [2.735, 10.387, 23.409], [0.977, 1.302, 22.929], [6.236, 10.388, 23.412], [4.48, 1.297, 22.929], [2.872, 9.788, 17.245], [9.736, 10.391, 23.415], [9.736, 8.955, 24.947], [9.816, 5.308, 21.243], [4.485, 9.27, 23.123], [7.985, 1.301, 22.933], [4.486, 7.804, 24.519], [1.097, 1.383, 20.884], [7.979, 1.527, 20.84], [0.982, 2.549, 24.519], [4.91, 3.558, 14.852], [6.229, 3.698, 24.942], [0.933, 6.69, 20.806], [7.826, 6.914, 20.843], [9.498, 4.254, 19.394], [7.987, 7.804, 24.52], [5.976, 7.899, 20.569], [6.233, 5.138, 23.418], [2.733, 5.139, 23.425], [4.239, 6.77, 20.816], [6.688, 2.657, 16.47], [0.985, 7.806, 24.524], [9.732, 1.259, 24.89], [8.307, 0.342, 19.193], [2.786, 0.09, 21.254], [2.675, 2.523, 20.593], [9.734, 5.141, 23.426], [7.988, 6.55, 22.937], [2.692, 9.328, 19.363], [9.714, 0.177, 21.31], [6.424, 0.138, 21.07], [7.985, 4.024, 23.132], [7.989, 9.272, 23.127], [2.6, 5.433, 21.214], [2.735, 6.51, 24.895], [9.765, 9.076, 17.426], [2.73, 1.256, 24.88], [0.984, 4.025, 23.137], [6.238, 6.508, 24.89], [6.472, 9.489, 19.133], [6.679, 0.085, 17.377], [4.48, 4.021, 23.127], [7.983, 2.552, 24.519], [9.732, 3.7, 24.951], [4.5, 1.457, 20.733], [9.069, 1.1, 15.619], [0.98, 6.552, 22.941], [6.207, 2.67, 21.212], [2.709, 4.053, 18.827], [8.107, 1.573, 17.266], [0.896, 8.052, 19.155], [5.98, 8.116, 17.568], [1.398, 7.395, 16.108], [6.286, 5.013, 17.557], [3.565, 4.151, 13.419], [8.869, 6.322, 16.501], [4.105, 0.117, 13.237], [4.603, 1.211, 17.063], [7.464, 8.888, 15.723], [10.279, 7.118, 12.123], [7.801, 2.87, 19.254], [8.094, 8.267, 19.307], [5.121, 9.524, 14.818], [10.462, 7.218, 17.369], [9.257, 3.585, 17.324], [8.738, 2.701, 13.511], [4.515, 10.388, 19.329], [3.684, 3.931, 16.336], [7.91, 5.462, 19.457], [7.769, 4.644, 16.357], [6.888, 4.307, 14.553], [10.202, 4.504, 12.806], [4.917, 6.5, 17.59], [1.982, 5.398, 14.877], [0.29, 9.727, 12.817], [3.551, 8.652, 15.724], [0.486, 10.002, 15.414]]}, "structure_after_r2SCAN": {"cell_angstrom": [10.5, 10.5, 30.0], "elements": "Si O O Si O O Si O O O O O O O O O O O Si Si O Si O O O O Si Si O O Si O O Si Si O Si O Si Si O O O O Si Si O O O O O O O Si Si O O O Si Si Si O O Si O O O Si O O O Si O O O O Hf O O O O Hf O O O O Hf O O O O O O Hf O Hf O O Hf O O O O Hf Hf Hf Hf Hf O Hf Hf Hf Hf O Hf Hf Hf O Hf O O O O Hf O Hf O O O O O O O O O O Hf O O Hf O Hf O O O Sr Zr O O O O O O Zr Sr Sr O O O O Zr O Sr O O O Zr O O Zr Sr O Zr Sr", "tags": "001001101000110110010000100110111011001001111000011011011100100101110101111211211112112222121222212212221121211121221122111221112212122211222112111111111111111111111111111111", "positions_angstrom": [[9.808, 4.388, 5.844], [6.827, 3.411, 7.638], [8.298, 8.81, 12.149], [0.954, 9.727, 6.291], [6.502, 7.398, 5.295], [4.964, 6.7, 9.579], [2.93, 4.425, 8.943], [2.878, 5.903, 8.2], [8.43, 7.844, 9.596], [0.759, 0.532, 5.306], [5.803, 4.938, 5.847], [9.678, 7.114, 7.299], [4.71, 5.783, 11.989], [3.911, 9.673, 11.225], [9.866, 4.404, 7.459], [3.151, 8.434, 8.998], [-0.052, 1.49, 11.477], [4.779, 7.23, 7.132], [6.358, 0.833, 6.279], [9.274, 1.686, 10.405], [8.28, 4.0, 5.45], [10.03, 7.358, 5.736], [0.396, 3.266, 5.351], [7.738, 0.859, 7.178], [6.228, 4.512, 10.104], [0.888, 8.255, 5.61], [6.811, 3.658, 6.041], [7.495, 8.431, 10.803], [1.44, 9.983, 10.429], [4.859, 0.7, 6.995], [10.486, 4.143, 8.946], [4.048, 6.287, 15.101], [5.952, 1.891, 9.651], [3.263, 0.778, 7.43], [5.824, 3.372, 8.958], [3.134, 4.327, 10.548], [3.914, 7.117, 8.476], [10.159, 9.804, 7.313], [6.433, 0.894, 10.872], [6.037, 6.415, 6.49], [4.265, 3.652, 8.457], [1.93, 5.693, 12.274], [7.899, 1.628, 11.275], [1.521, 3.682, 8.658], [3.357, 4.901, 12.03], [0.844, 1.93, 6.156], [7.196, 6.24, 7.649], [6.655, 10.052, 5.298], [10.175, 5.834, 5.169], [2.147, 0.952, 12.635], [0.13, 5.269, 10.146], [2.39, 1.992, 6.719], [6.713, 9.818, 10.4], [2.991, 9.769, 9.93], [7.415, 8.677, 5.692], [3.425, 7.018, 18.315], [9.471, 3.071, 9.64], [3.279, 0.628, 9.039], [9.21, 0.554, 7.825], [8.287, 7.394, 8.067], [0.998, 0.251, 11.787], [6.299, 2.237, 5.435], [8.869, 8.301, 5.048], [9.727, 8.345, 12.804], [10.222, 1.77, 7.356], [6.763, 7.048, 11.281], [5.62, 0.981, 12.234], [5.72, 5.943, 10.743], [7.6, 8.695, 7.335], [9.142, 0.438, 9.411], [2.43, 9.941, 6.959], [0.314, 5.559, 11.771], [4.607, 2.047, 18.535], [9.53, 8.13, 14.365], [6.122, 4.815, 20.762], [6.044, 8.376, 24.384], [5.958, 3.506, 19.139], [2.421, 7.446, 20.517], [2.546, 8.379, 24.386], [10.046, 2.16, 19.74], [9.577, 7.377, 20.584], [9.618, 8.893, 19.121], [0.844, -0.357, 18.775], [4.291, 5.973, 22.382], [4.387, 4.806, 18.871], [4.104, 1.566, 14.527], [4.289, 1.976, 23.958], [9.542, 5.937, 24.343], [0.793, 8.698, 22.573], [2.542, 3.124, 24.396], [0.35, 5.056, 18.34], [6.04, 0.683, 24.329], [2.373, 9.108, 13.75], [2.543, 9.813, 22.853], [0.785, 0.728, 22.373], [6.045, 9.814, 22.856], [4.288, 0.723, 22.372], [2.592, 9.262, 16.748], [9.544, 9.817, 22.859], [9.544, 8.381, 24.391], [9.473, 4.801, 20.653], [4.294, 8.696, 22.567], [7.793, 0.727, 22.377], [4.294, 7.23, 23.963], [0.943, 0.868, 20.354], [7.738, 0.948, 20.304], [0.79, 1.975, 23.963], [4.841, 3.33, 14.891], [6.037, 3.124, 24.386], [0.747, 6.187, 20.241], [7.705, 6.268, 20.252], [9.354, 3.761, 18.807], [7.795, 7.23, 23.963], [5.83, 7.297, 20.034], [6.041, 4.564, 22.862], [2.541, 4.565, 22.868], [4.055, 6.234, 20.279], [6.408, 2.091, 15.992], [0.793, 7.232, 23.968], [9.541, 0.685, 24.334], [8.069, -0.226, 18.694], [2.611, -0.493, 20.697], [2.566, 1.957, 20.176], [9.543, 4.567, 22.869], [7.796, 5.976, 22.381], [2.493, 8.798, 18.844], [9.532, -0.301, 20.772], [6.23, -0.434, 20.569], [7.793, 3.45, 22.576], [7.797, 8.698, 22.57], [2.394, 4.889, 20.67], [2.543, 5.936, 24.339], [9.677, 8.799, 16.986], [2.539, 0.682, 24.324], [0.792, 3.451, 22.581], [6.046, 5.934, 24.334], [6.315, 8.801, 18.559], [6.606, -0.576, 16.793], [4.288, 3.447, 22.571], [7.791, 1.978, 23.963], [9.54, 3.126, 24.395], [4.334, 0.852, 20.189], [8.974, 0.893, 15.215], [0.789, 5.978, 22.385], [6.008, 2.105, 20.644], [2.462, 3.527, 18.457], [7.848, 1.063, 16.785], [0.703, 7.557, 18.616], [5.805, 7.435, 17.095], [1.362, 6.868, 15.633], [5.828, 4.363, 16.881], [3.595, 3.93, 13.29], [8.604, 6.106, 16.019], [3.945, 0.022, 13.098], [4.479, 0.466, 16.582], [7.122, 8.242, 15.087], [10.285, 7.085, 11.968], [7.649, 2.318, 18.694], [7.991, 7.662, 18.753], [4.815, 9.28, 14.562], [10.284, 6.956, 16.745], [9.152, 3.243, 16.771], [8.614, 2.599, 13.405], [4.374, 9.752, 18.796], [3.372, 3.898, 16.165], [7.668, 4.905, 18.671], [7.64, 4.413, 16.116], [6.813, 4.085, 14.337], [10.207, 4.474, 12.79], [4.511, 5.914, 17.002], [1.651, 4.701, 14.594], [0.084, 9.73, 12.66], [3.184, 8.141, 15.152], [0.428, 9.991, 15.217]]}, "run_times": ["melt and quench of 2 cells with the learned potential PET-MAD, 64 runs (174 atoms): 2,868 to 5,263 s each on 4 vCPUs (AMD EPYC, Intel Xeon).", "r²SCAN relaxation, 127 runs (174 atoms): 126 to 1,047 s each on 16 vCPUs (AMD EPYC, Intel Xeon).", "HSE06 single point, 4 runs (174 atoms): 421 to 773 s each on 16 vCPUs (AMD EPYC)."]}